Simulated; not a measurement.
{"formula": "Ta6Mo5Ga", "space_group": "Immm", "property": "plasma frequency and Fermi velocity", "method": {"name": "r²SCAN", "program": "The DFT code and BoltzTraP2 26.3.1", "known_error": "In our tests on 28 metals, its plasma frequencies missed the measured ones by 13% in the median and were mostly too high, most of all in the magnets Fe and FeSn, at 1.7 and 2.6 times the measured."}, "notes": ["BoltzTraP2 interpolated the bands from 454 irreducible k-points. The sums over the Fermi surface are at 300 K, without spin–orbit coupling. The plasma frequency is Drude's, unscreened. All electrons are taken to have one mean free path λ, which isn't calculated. Correlations that make electrons heavier are left out."], "structure": {"cell": {"a": 4.529, "b": 6.458, "c": 13.648}, "sites": [["Ta", "4g", 0, 0.2408, 0], ["Ta", "8l", 0, 0.2534, 0.3315], ["Mo", "2b", 0, 0.5, 0.5], ["Mo", "4i", 0, 0, 0.1682], ["Mo", "4j", 0.5, 0, 0.3397], ["Ga", "2c", 0.5, 0.5, 0]], "relaxed_in": "r²SCAN", "starting_structure": "a calculated one from the Alexandria database"}, "values": {"plasma_frequency_eV": 4.13, "rms_fermi_velocity_1e5_m_per_s": 4.38, "resistivity_times_mean_free_path_1e-16_ohm_m2": 13.5, "lowest_plasma_frequency_eV": 3.86, "highest_plasma_frequency_eV": 4.29, "resistivity_times_mean_free_path_along_best_axis_1e-16_ohm_m2": 12.0, "resistivity_times_mean_free_path_along_worst_axis_1e-16_ohm_m2": 15.1}, "ground_state": {"method": "r²SCAN", "program": "dft", "energy_above_hull_meV_per_atom": 34, "magnetic_order": "none"}, "notes_on_the_results": {"notes": ["The plasma frequency is 4.29 eV along c, 4.22 along b and 3.86 along a, with a root mean square of 4.13. On their own k-mesh, these sums have 0.56 states per eV and atom at the Fermi level.", "The resistivity times λ is 12.0 × 10⁻¹⁶ Ω m² along b, 13.8 along c and 15.1 along a, with a harmonic mean of 13.5."]}, "run_times": {"this_property": ["r²SCAN single point with band energies, 5 runs (12 atoms, 240 k-points): from 11 s (bands at 77 k-points) to 25 s (bands at 320 k-points) on 16 vCPUs, summing to 86 s.", "BoltzTraP2, band interpolation and Boltzmann transport, 3 runs (12 atoms, 9 bands): from 4 s (77 irreducible k-points) to 5 s (454 irreducible k-points) on 4 vCPUs (AMD EPYC), summing to 14 s.", "Together these used 24 vCPU-minutes."]}}